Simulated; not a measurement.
{"formula": "Co5GaS8", "space_group": "F-43m", "property": "dielectric response", "method": {"name": "r²SCAN+U (U = 2.3 eV on Co) finite displacements for the vibrations and the Born charges, by forces and Berry phases, and HSE06 perturbation theory for the electronic permittivity, at 0 K, in its magnetic order and averaged over that order's domains", "program": "dft", "known_error": "In our tests of this method on magnetic insulators in which HSE06 gave a value, most of them with a U, the electronic permittivity was typically 5% from the measured one (12 crystals, whose mean errors reached 10%), and the static one typically 7% (15, many measured at room temperature, whose mean errors reached 21%)."}, "notes": ["Perturbation theory here doesn't take r²SCAN with spin, so the electronic permittivity is HSE06's, on the same structure.", "The indices and the reflectance, at normal incidence, hold well below the gap and above the vibrations, and the polarisability is by Clausius and Mossotti's relation.", "Tensors have x along a and y in the plane of a and b, and a Born tensor is that of the atom at its site's listed position, with a row for each direction of the field. An element's sites are numbered in the structure's order.", "The listed frequencies are harmonic, at Γ and transverse, with each degenerate set given once. Stability away from Γ wasn't calculated.", "The static permittivity is for a cell that keeps its shape, so it leaves out any part from a piezoelectric strain.", "The remaining notes are on the crystal's structure and ground state.", "r²SCAN's large moments can open a gap in a chalcogenide or pnictide of Fe, Co or Ni that is really a metal, as FeSe is, though a real gap may also be over twice as wide.", "r²SCAN can choose the wrong magnetic order, or give one to a crystal that really has none."], "caution": "Some of these results are doubtful; see the notes after them.", "structure": {"cell": {"a": 9.525}, "sites": [["Co", "4a", 0, 0, 0], ["Co", "16e", 0.6275, 0.6275, 0.6275], ["Ga", "4c", 0.25, 0.25, 0.25], ["S", "16e", 0.3887, 0.3887, 0.3887], ["S", "16e", 0.8626, 0.8626, 0.8626]], "relaxed_in": "r²SCAN", "starting_structure": "a calculated one from the Alexandria database"}, "values": {"static_permittivity": 14.0, "electronic_permittivity": 12.7, "ionic_permittivity": 1.29, "refractive_index": 3.57, "principal_refractive_indices": [3.567, 3.567, 3.567], "birefringence": 0.0, "reflectance_below_the_gap": 0.316, "electronic_polarisability_Å3_per_formula_unit": 41.8, "static_permittivity_tensor": [[14.0, 0, 0], [0, 14.0, 0], [0, 0, 14.0]], "electronic_permittivity_tensor": [[12.7, 0, 0], [0, 12.7, 0], [0, 0, 12.7]], "born_charges_e": [{"site": "Co1", "mean": -0.1}, {"site": "Co2", "mean": 0.72, "tensor": [[0.72, 0.45, 0.45], [0.45, 0.72, 0.45], [0.45, 0.45, 0.72]]}, {"site": "Ga", "mean": 2.8}, {"site": "S1", "mean": -1.25, "tensor": [[-1.25, -0.08, -0.08], [-0.08, -1.25, -0.08], [-0.08, -0.08, -1.25]]}, {"site": "S2", "mean": -0.15, "tensor": [[-0.15, 0.8, 0.8], [0.8, -0.15, 0.8], [0.8, 0.8, -0.15]]}], "infrared_active_frequencies_cm-1": [139, 148, 260, 323, 364, 374, 398], "permittivity_that_each_adds": [0.0, 0.45, 0.02, 0.15, 0.45, 0.14, 0.09], "other_optical_frequencies_cm-1": [167, 254, 261, 285, 325, 339, 356, 384, 409], "highest_polar_longitudinal_frequency_cm-1": 399}, "ground_state": {"method": "r²SCAN", "program": "dft", "energy_above_hull_meV_per_atom": 20, "magnetic_order": "antiferromagnetic"}, "notes_on_the_results": {"notes": ["In r²SCAN the gap is under 0.3 eV, so the crystal was relaxed again in r²SCAN+U, with a U of 2.3 eV on Co. These results are for that crystal, and the structure that is given is the one from which it began. The new cell is 1.9% larger, and its gap on the k-mesh is 0.49 eV.", "Of the 1.29 that the ions add to the mean permittivity, 0.45 comes from the vibration at 148 cm⁻¹ (kinetic energy 41% Co, 35% Ga and 25% S), 0.45 from that at 364 cm⁻¹ (80% S and 13% Co) and 0.15 from that at 323 cm⁻¹ (90% S). The polar vibrations' mean frequency, weighted by what each adds and taken over inverse squares, is 219 cm⁻¹.", "The lowest optical vibration's kinetic energy is 54% Co, 29% Ga and 17% S, and the highest one's 100% S.", "Where the gap without exact exchange is narrow or closed, as it is here, HSE06's electronic permittivity can be far off.", "For comparison, the crystal was relaxed again and calculated wholly in PBEsol, with a U of 3.32 eV on Co. Against the new cell's, its volume there is 3.6% smaller. Its gap on the k-mesh is then 0.25 eV. That gives a mean electronic permittivity of 17.80 and a static one of 19.3, with the lowest vibration at 139 cm⁻¹. That relaxation, and any run in PBEsol with phonons or Berry phases, count in this record's times, but not in its values.", "The remaining notes are on the crystal's structure and ground state.", "The Co ions lie on a symmetry axis and, by a rough count from the net moment, may have their d level partly filled. Uniform strains that split it led to no clearly lower state, but no run started from a Jahn–Teller distortion that alternates from ion to ion. So r²SCAN could have missed a gap that needs such a distortion, or an order of the orbitals or charges.", "In its magnetic order, a distortion strains the crystal by up to 0.6% and shifts atoms by up to 0.04 Å, which is averaged out in the structure that is given."]}, "run_times": {"this_property": ["r²SCAN+U single point, 2 runs (28 atoms, 25 k-points, spin-polarised): 28 to 31 s each on 4 vCPUs (AMD EPYC).", "r²SCAN+U single point, 2 runs (28 atoms, spin-polarised): 26 s (108 k-points) and 32 s (128 k-points) on 16 vCPUs (AMD EPYC).", "r²SCAN+U search for the lowest filling of the orbitals (28 atoms, 16 k-points, spin-polarised, light settings): 11 min on 4 vCPUs (AMD EPYC).", "r²SCAN+U relaxation (28 atoms, 49 k-points, spin-polarised, 6 steps): 36 s on 16 vCPUs (AMD EPYC).", "r²SCAN+U single point with band energies, 3 runs (28 atoms, 108 k-points, spin-polarised): from 32 s (bands at 9 k-points) to 48 s (bands at 29 k-points) on 16 vCPUs, summing to 2.1 min.", "r²SCAN+U finite-difference Γ-point phonons with their ground state (28 atoms, 108 k-points, spin-polarised): 31 min on 16 vCPUs (AMD EPYC).", "r²SCAN+U single point with Berry-phase polarisation, 23 runs (28 atoms, 6×6×6 k-mesh, spin-polarised): 38 s to 6.2 min each on 16 vCPUs, summing to 80 min.", "HSE06 single point (28 atoms, 25 k-points, spin-polarised): 9.1 min on 16 vCPUs (AMD EPYC).", "HSE06 DFPT permittivity and Born charges with their ground state (28 atoms, 25 k-points, further k-points of its own for the field's response, spin-polarised): 18 min on 32 vCPUs (AMD EPYC).", "PBEsol+U single point, 2 runs (28 atoms, 25 k-points, spin-polarised): 19 to 21 s each on 4 vCPUs (AMD EPYC).", "PBEsol+U single point, 2 runs (28 atoms, spin-polarised): 22 s (128 k-points) and 23 s (108 k-points) on 16 vCPUs (AMD EPYC).", "PBEsol+U search for the lowest filling of the orbitals (28 atoms, 16 k-points, spin-polarised, light settings): 6.4 min on 4 vCPUs (AMD EPYC).", "PBEsol+U relaxation (28 atoms, 49 k-points, spin-polarised, 6 steps): 25 s on 16 vCPUs (AMD EPYC).", "PBEsol+U single point with band energies, 3 runs (28 atoms, 108 k-points, spin-polarised): from 30 s (bands at 24 k-points) to 42 s (bands at 30 k-points) on 16 vCPUs (AMD EPYC), summing to 1.7 min.", "PBEsol+U DFPT Γ-point phonons, permittivity and Born charges with their ground state (28 atoms, 108 k-points, 144-point k-mesh for the field's response in a reduced basis, spin-polarised): 2.6 h on 32 vCPUs (AMD EPYC).", "Together these used 129 vCPU-hours."]}}